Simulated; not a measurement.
{"formula": "CaTe", "space_group": "Fm-3m", "property": "refractive index and optical absorption", "method": {"name": "r²SCAN+rVV10 by independent particles, moved to HSE06's gap, without excitons, local fields, phonons or spin–orbit coupling", "program": "dft", "known_error": "In our tests on 54 crystals with direct gaps over 1.2 eV, it missed the refractive index measured below the gap by 3% on average, while Abbe numbers were about a quarter too high, and absorption near the edge was often only half the measured."}, "notes": ["The onsets share the error of HSE06's gap. In our tests on 150 semiconductors to which it gave 1 to 4 eV, HSE06 missed the measured gap by 0.3 eV on average, and was up to about 1 eV too narrow in ionic ones.", "The remaining notes are on the crystal's structure and ground state.", "The gap in r²SCAN+rVV10 is typically 20 to 30% too narrow, by our tests.", "With spin–orbit coupling a gap in r²SCAN+rVV10 is usually too narrow, so it needn't be nearer the real one than the gap without."], "caution": "Some of these results are doubtful; see the notes after them.", "values": {"refractive_index_at_long_wavelengths": 2.41, "electronic_permittivity": 5.83, "refractive_index_at_589_nm": 2.58, "abbe_number": null, "onset_of_direct_absorption_at_1_per_μm_eV": 3.51, "onset_above_band_gap_eV": 1.22, "onset_of_direct_absorption_at_10_per_μm_eV": 3.57, "direct_absorption_at_589_nm_per_μm": 0, "efficiency_of_an_ideal_solar_cell_0.5_μm_thick_by_direct_absorption_percent": 0.7}, "structure": {"cell": {"a": 6.348}, "sites": [["Ca", "4a", 0, 0, 0], ["Te", "4b", 0.5, 0.5, 0.5]], "relaxed_in": "r²SCAN+rVV10", "starting_structure": "a measured one from the Crystallography Open Database"}, "ground_state": {"method": "r²SCAN+rVV10", "program": "dft", "energy_above_hull_meV_per_atom": 0, "magnetic_order": "none"}, "notes_on_the_results": {"notes": ["Every transition is moved up by 0.50 eV, which makes the least direct gap 3.51 eV, as in HSE06. The band gap in HSE06 is 2.29 eV, and without phonons nothing is absorbed between the two.", "The transition across r²SCAN+rVV10's least direct gap, at X, is allowed: its Kane energy 2|p|²/m is 5.6 eV, as a mean over polarisations. That is summed over the 2 transitions within about 0.03 eV of the lowest.", "Up to 11 eV, the mean ε₂, smoothed, has peaks of 10 at 5.9 eV, 8.7 at 7.3 eV, 2.3 at 9.0 eV and 2.0 at 10.0 eV.", "The index rises by 0.1456 from 656 to 486 nm, for an Abbe number of 10.9, which doesn't count, since the crystal absorbs at or near those wavelengths.", "Sunlight (AM1.5G) offers 9.2 mA/cm² above the band gap of 2.29 eV, of which a film 500 nm thick on a mirror, with no reflection at its front, absorbs 0.4. With only the radiative loss of a perfect absorber with that gap, a film's efficiency would be 0.7%. That counts only direct absorption. With so indirect a gap a real film also absorbs with a phonon's help, as silicon does, and could be far more efficient.", "Spin–orbit coupling, which is left out, narrows the least direct gap by 0.25 eV, and may move the onsets by as much. A solar cell's efficiency could be far from this one.", "The remaining notes are on the crystal's structure and ground state.", "Learned potentials relaxed some other structures of this formula and put them higher, and DFT didn't calculate them, so one may still be lower."]}, "run_times": {"this_property": ["HSE06 single point with band energies (2 atoms, 5×5×5 k-mesh, bands at 1 k-point): 3 s on 16 vCPUs (AMD EPYC).", "r²SCAN+rVV10 single point with independent-particle optics, 2 runs (2 atoms, 7×7×7 k-mesh): 3 s (1 k-point for the optics, 11 empty bands) and 7 s (17 empty bands) on 4 vCPUs (AMD EPYC).", "Together these used 88 vCPU-seconds."]}}